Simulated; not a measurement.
{"formula": "Na", "space_group": "Im-3m", "property": "sound speeds, the Debye temperature, and rough estimates of the thermal conductivity", "method": {"name": "Christoffel's equation for sound, starting from the crystal as relaxed in rev-vdW-DF2", "program": "VASP 6.6.1", "run_in": "rev-vdW-DF2", "by_quantity": ["Debye temperature, longitudinal speed of sound, transverse speed of sound: rev-vdW-DF2, from the elastic constants"], "in_general": "The elastic constants, from strained cells in the ground state's own method, give the speeds and the Debye temperature. Cahill's model gives the conductivity of a glass, and Slack's formula a rough one for the crystal, with no scattering calculated and the anharmonicity guessed from Poisson's ratio. In our test on 51 measured crystals, with r²SCAN's elastic constants, Slack's was typically off by a factor of 2.6, either way. The ground state's own program gives the stresses. Our own scripts fit the elastic constants to them, and apply the published formulas."}, "values": {"longitudinal_sound_speed_of_a_polycrystal_in_km/s": 3.31, "shear_sound_speed_of_a_polycrystal_in_km/s": 1.62, "Debye_mean_of_the_sound_speeds_in_km/s": 1.67, "highest_sound_speed_in_any_direction_in_km/s": 3.92, "lowest_sound_speed_in_any_direction_in_km/s": 0.81, "acoustic_impedance_of_a_polycrystal_in_MRayl": 3.5, "Debye_temperature_from_the_elastic_constants_in_K": 150, "least_lattice_thermal_conductivity_at_300_K_by_Cahill's_model_in_W/(m_K)": 0.32, "lattice_thermal_conductivity_at_300_K_by_Slack's_formula_in_W/(m_K)": null}, "structure": {"cell": {"a": 4.171}, "sites": [["Na", "2a", 0, 0, 0]], "relaxed_in": "rev-vdW-DF2", "starting_structure": "a measured one from the Crystallography Open Database"}, "notes_on_the_results": {"notes": ["Sound, from the elastic constants by VASP's rev-vdW-DF2: in a polycrystal 3.31 km/s lengthwise and 1.62 in shear, from a bulk modulus of 7.8 GPa, a shear modulus of 2.7 GPa and a density of 1.05 g/cm³. Its acoustic impedance is 3.5 MRayl.", "The three waves' speeds in km/s are 2.88, 2.44 and 2.44 along a. Over all directions they range from 0.81 to 3.92.", "Debye temperature: 150 K, from a mean speed of 1.67 km/s, which is over the single crystal's directions and weights the slowest waves most.", "Cahill's model gives 0.32 W/(m K) at 300 K for the conductivity that its lattice would have as a glass, which is roughly the least that it could have.", "In rev-vdW-DF2 it is a metal, whose electrons carry and scatter heat, so Slack's estimate is left out."]}, "run_times": {"this_calculation": ["The learned potential PET-OMat, finite-difference Hessian to precondition DFT's relaxation, 2 runs (1 atom): 1 s each on 4 vCPUs (Intel Xeon).", "VASP, rev-vdW-DF2 relaxation in a fixed cell for the elastic constants, 2 runs (1 atom, 23×23×23 k-mesh, 1 step): 84 s to 3.5 min each on 4 vCPUs (AMD EPYC).", "Together these used 20 vCPU-minutes."]}}